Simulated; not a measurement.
{"series": "Selective deposition: each inhibitor on AlN(0001), with NH₂ on three in four of the top Al atoms and NH₃ on the rest", "what_changes": "the inhibitor", "about": "These values are gathered from the members' own records, and the series may have further members that aren't given here. A pair of members is compared in the methods that have both. The methods disagree on it if two put it in opposite orders, each by more than any stated margin, and it's otherwise too close to tell if one is within that margin. Signs are counted likewise. A percentage is null where the mean size is within the margin. Agreement between methods doesn't show that they're right.", "quantities": [{"quantity": "the whole molecule's adsorption energy, in eV", "methods_and_checks": ["Plane-wave PAW DFT on slabs in the DFT code. Learned potentials proposed the structures, r²SCAN+rVV10 converged them, and any other method is a single point on those. Energies have no zero-point terms. The fastest of the searched reactions is taken for each member, by transition-state theory at 250 °C and 10 Pa, so its sort can change along the series. No rate can exceed the gas's collisions with a site. A star marks what is bound to the surface, and an amorphous face is one small patch, whose sites may not be typical. A product can fall back until its by-product leaves, or until a further step uses it up, which is assumed to take a second. An H atom that splits off an arriving molecule on a metal is assumed not to return. This method's transition states missed our check against measurements: r²SCAN+rVV10 put 18 of 19, mostly of small molecules on silicon and metals, lower against the gas than experiments do, and was off by 0.38 eV on average (76% of their mean size, or 3.7 decades in a rate at 250 °C), and rev-vdW-DF2 by 0.30 eV (59%). A second check judged r²SCAN+rVV10's mean errors by pass marks that we fixed beforehand. Its measurements are mostly of small molecules, and its desorptions mostly of weakly bound ones, near 200 K. The 55 free-energy barriers to desorption from metals were 22% off, mostly too high, which passes, but is no better than guessing one value for all (rev-vdW-DF2 was 30% off, mostly too low, and misses). Without Au and Ag r²SCAN+rVV10's error is 32%, which would miss. The 31 on bare oxides and graphite were 18% off, which passes (rev-vdW-DF2 was 29% off, and misses). The 20 prefactors of desorption were 1.5 decades off, mostly too high, which only just passes, but is no better than guessing one value for all. The 16 free-energy barriers to a first reaction on metals were 26% off, mostly too low, which misses (rev-vdW-DF2 was 26% off, mostly too low, and misses). The 14 free-energy barriers to a layer's decomposition on metals were 51% off, mostly too high, which misses, and is no better than guessing one value for all (rev-vdW-DF2 was 50% off, and misses). The worst was four times too high, in a perfect layer that left its fragments no free site, and 3 more layers gave no value. The 10 chances that a precursor reacts at a collision were 4.2 decades off, too high in 8, which misses, and is no better than guessing one value for all (rev-vdW-DF2 was 4.0 decades off, too high in 8, and misses). About half of those references are our estimates from the dose that saturates a face, whereas the calculation is for its best site. The 12 chances that H₂ or CH₄ reacts at a collision with a metal were 1.6 decades off, too high in 12, which passes (rev-vdW-DF2 was 1.0 decades off, too high in 10, and passes). The 43 full layers' densities were 27% off, which misses. On metals the outcome was right for 42 of 43 molecules that react on heating, and 18 of 27 that leave whole, which misses. Another 5 of its slowest cases hadn't ended. No rate was checked for a precursor of Mo, Ru or Hf, on a native oxide, or for any precursor on a layer. These are calculated steps on ideal slabs, and no forecast of whether or where a film grows, even where the methods agree. A rule that we built on such steps called 22 of 50 published cases of selective deposition rightly (44%), where always saying “no selectivity” gets 25."], "members": [{"member": "AcOH [acetic acid]", "r²SCAN+rVV10": -0.63, "rev-vdW-DF2": -0.54, "optB88-vdW": -0.61, "HSE06-D3(BJ)": -0.58, "ωB97M-V": -0.57}, {"member": "BuPO₃H₂ [butylphosphonic acid]", "r²SCAN+rVV10": -1.08, "rev-vdW-DF2": -0.94, "optB88-vdW": -1.06, "HSE06-D3(BJ)": -1.07, "ωB97M-V": -1.01}, {"member": "BuSH [butanethiol]", "r²SCAN+rVV10": -0.55, "rev-vdW-DF2": -0.48, "optB88-vdW": -0.66, "HSE06-D3(BJ)": -0.57, "ωB97M-V": -0.57}, {"member": "Hacac [acetylacetone (enol)]", "r²SCAN+rVV10": -0.62, "rev-vdW-DF2": -0.52, "optB88-vdW": -0.71, "HSE06-D3(BJ)": -0.58, "ωB97M-V": -0.68}, {"member": "Si(nPr)(OMe)₃ [trimethoxy(propyl)silane]", "r²SCAN+rVV10": -0.82, "rev-vdW-DF2": -0.72, "optB88-vdW": -0.99, "HSE06-D3(BJ)": -0.8, "ωB97M-V": -0.91}, {"member": "SiMe₂(NMe₂)₂ [bis(dimethylamino)dimethylsilane]", "r²SCAN+rVV10": -0.61, "rev-vdW-DF2": -0.52, "optB88-vdW": -0.76, "HSE06-D3(BJ)": -0.6, "ωB97M-V": -0.68}, {"member": "aniline", "r²SCAN+rVV10": -0.66, "rev-vdW-DF2": -0.56, "optB88-vdW": -0.74, "ωB97M-V": -0.73}, {"member": "hexyne [3-hexyne]", "r²SCAN+rVV10": -0.55, "rev-vdW-DF2": -0.47, "optB88-vdW": -0.66, "HSE06-D3(BJ)": -0.55, "ωB97M-V": -0.6}, {"member": "pyridine", "r²SCAN+rVV10": -0.53, "rev-vdW-DF2": -0.44, "optB88-vdW": -0.6, "HSE06-D3(BJ)": -0.52, "ωB97M-V": -0.6}]}, {"quantity": "the energy of the fastest reaction's top, from the reactants, in eV", "methods_and_checks": ["Plane-wave PAW DFT on slabs in the DFT code. Learned potentials proposed the structures, r²SCAN+rVV10 converged them, and any other method is a single point on those. Energies have no zero-point terms. The fastest of the searched reactions is taken for each member, by transition-state theory at 250 °C and 10 Pa, so its sort can change along the series. No rate can exceed the gas's collisions with a site. A star marks what is bound to the surface, and an amorphous face is one small patch, whose sites may not be typical. A product can fall back until its by-product leaves, or until a further step uses it up, which is assumed to take a second. An H atom that splits off an arriving molecule on a metal is assumed not to return. This method's transition states missed our check against measurements: r²SCAN+rVV10 put 18 of 19, mostly of small molecules on silicon and metals, lower against the gas than experiments do, and was off by 0.38 eV on average (76% of their mean size, or 3.7 decades in a rate at 250 °C), and rev-vdW-DF2 by 0.30 eV (59%). A second check judged r²SCAN+rVV10's mean errors by pass marks that we fixed beforehand. Its measurements are mostly of small molecules, and its desorptions mostly of weakly bound ones, near 200 K. The 55 free-energy barriers to desorption from metals were 22% off, mostly too high, which passes, but is no better than guessing one value for all (rev-vdW-DF2 was 30% off, mostly too low, and misses). Without Au and Ag r²SCAN+rVV10's error is 32%, which would miss. The 31 on bare oxides and graphite were 18% off, which passes (rev-vdW-DF2 was 29% off, and misses). The 20 prefactors of desorption were 1.5 decades off, mostly too high, which only just passes, but is no better than guessing one value for all. The 16 free-energy barriers to a first reaction on metals were 26% off, mostly too low, which misses (rev-vdW-DF2 was 26% off, mostly too low, and misses). The 14 free-energy barriers to a layer's decomposition on metals were 51% off, mostly too high, which misses, and is no better than guessing one value for all (rev-vdW-DF2 was 50% off, and misses). The worst was four times too high, in a perfect layer that left its fragments no free site, and 3 more layers gave no value. The 10 chances that a precursor reacts at a collision were 4.2 decades off, too high in 8, which misses, and is no better than guessing one value for all (rev-vdW-DF2 was 4.0 decades off, too high in 8, and misses). About half of those references are our estimates from the dose that saturates a face, whereas the calculation is for its best site. The 12 chances that H₂ or CH₄ reacts at a collision with a metal were 1.6 decades off, too high in 12, which passes (rev-vdW-DF2 was 1.0 decades off, too high in 10, and passes). The 43 full layers' densities were 27% off, which misses. On metals the outcome was right for 42 of 43 molecules that react on heating, and 18 of 27 that leave whole, which misses. Another 5 of its slowest cases hadn't ended. No rate was checked for a precursor of Mo, Ru or Hf, on a native oxide, or for any precursor on a layer. These are calculated steps on ideal slabs, and no forecast of whether or where a film grows, even where the methods agree. A rule that we built on such steps called 22 of 50 published cases of selective deposition rightly (44%), where always saying “no selectivity” gets 25."], "members": [{"member": "AcOH [acetic acid]", "note": "AcOH → C₂H₃O₂* + H*.", "r²SCAN+rVV10": -0.63, "rev-vdW-DF2": -0.53, "optB88-vdW": -0.6, "HSE06-D3(BJ)": -0.56, "ωB97M-V": -0.52}, {"member": "BuPO₃H₂ [butylphosphonic acid]", "note": "BuPO₃H₂ → PC₄H₁₀O₃* + H*. A path with no barrier was found."}, {"member": "BuSH [butanethiol]", "note": "NH₂* + BuSH → SBu* + NH₃. Its saddle is very loose, or another motion's.", "r²SCAN+rVV10": 1.43, "rev-vdW-DF2": 1.39, "optB88-vdW": 1.24, "HSE06-D3(BJ)": 1.43}, {"member": "Hacac [acetylacetone (enol)]", "note": "Hacac → C₅H₇O₂* + H*. Its top is no saddle, but a structure on the way that stands in for one, so it's rough.", "r²SCAN+rVV10": -0.03, "rev-vdW-DF2": 0.08, "optB88-vdW": -0.13, "HSE06-D3(BJ)": 0.0, "ωB97M-V": -0.14}, {"member": "Si(nPr)(OMe)₃ [trimethoxy(propyl)silane]", "note": "N–H* + Si(nPr)(OMe)₃ → N–Si(nPr)(OMe)₂* + MeOH. Its saddle is DFT's version of a proposed path's top, and wasn't joined to the reactants and the product, so a higher one may lie on the way.", "r²SCAN+rVV10": 1.21, "rev-vdW-DF2": 1.29, "optB88-vdW": 1.07, "HSE06-D3(BJ)": 1.29, "ωB97M-V": 1.22}, {"member": "SiMe₂(NMe₂)₂ [bis(dimethylamino)dimethylsilane]", "note": "N–H* + SiMe₂(NMe₂)₂ → N–SiMe₂(NMe₂)* + HNMe₂.", "r²SCAN+rVV10": 1.88, "rev-vdW-DF2": 1.95, "optB88-vdW": 1.73, "HSE06-D3(BJ)": 1.98, "ωB97M-V": 1.86}, {"member": "aniline", "note": "NH₂* + aniline → NHPh* + NH₃. A stretch of its way has no located saddle, and a higher one may lie there. Its saddle is very loose, or another motion's. ", "r²SCAN+rVV10": 1.25, "rev-vdW-DF2": 1.18, "optB88-vdW": 1.02, "HSE06-D3(BJ)": 1.27, "ωB97M-V": 1.14}, {"member": "hexyne [3-hexyne]", "note": "N–H* + hexyne → N–(hexyne·H)*. Its top is the highest structure on the lowest way through all that DFT's search calculated, and may be no true saddle. ", "r²SCAN+rVV10": 1.25, "rev-vdW-DF2": 1.26, "optB88-vdW": 1.15, "HSE06-D3(BJ)": 1.35, "ωB97M-V": 1.5}]}, {"quantity": "the fastest reaction's barrier from the bound molecule, in eV"}, {"quantity": "the fastest reaction's effective free-energy barrier G at 250 °C and 10 Pa, in eV, such that its rate for a site is (kT/h) exp(−G/kT)"}]}